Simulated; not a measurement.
{"formula": "Tb3Fe5O12", "space_group": "Ia-3d", "property": "relaxed structure and ground state", "method": {"name": "r²SCAN+D4", "program": "our DFT code", "in_general": "The crystal is relaxed with density functional theory in our DFT code, a plane-wave PAW code, using r²SCAN+D4, with spin. That is r²SCAN, a meta-GGA functional, with the D4 correction for dispersion forces. DFT starts from a learned potential's guess (PET-MAD or PET-OMat) where that lies near the starting structure, and from the starting structure too where the guess goes far. A few collinear magnetic orders are tried wherever a moment survives, and the relaxation keeps the starting symmetry unless such an order lowers it. All this is at 0 K, for perfectly ordered crystals, without zero-point energy, spin–orbit coupling or a Hubbard U. D4 adds an attraction between pairs of atoms, whose strength goes by their elements, their numbers of neighbours and their estimated charges, and a term for triples. For many elements the pairs' strength can change abruptly with the number of neighbours, which put steps of up to 40 meV per atom in the energies of their measured crystals as we scaled the cells. Such steps turned up with Be, Na, Mg, K, Ca, Cr, Mn, Fe, Co, Ni, Rb, Sr, Tc, Ru, Pd, In, Sn, Cs, Ba, Eu, Re, Os, Tl and Pb, though seldom with some of them. Smaller ones, of up to about 7 meV per atom, also turned up with some of the other elements, most often Mo and W.", "caveats": ["Holding 4f in the core leaves false steps in formation energy. Beyond La's own error against measurement, our sesquioxides in plain r²SCAN are bound too weakly by 0.4 eV for each Pr, 0.25 for Nd and 0.1 for Sm, and too strongly by up to 0.1 for Tb to Er and 0.2 for Tm.", "The steps are smaller in alloys. The energy above competing phases mostly cancels these steps. A frozen 4f shell overstates the lanthanides' contraction. In our r²SCAN tests against measured cells, insulators' volumes were typically 2% too large with Pr or Nd and 1 to 2% too small with Dy to Tm, against 0.5% too large with Y, La or Lu.", "Our PAW files hold the 4f electrons of Tb in the core, as those of a trivalent ion, so its 4f moments and levels are left out unless a method treats that shell by name."]}, "notes": ["Tb is calculated as trivalent, with its 4f electrons held in the core, so their moment and levels are left out. Its PAW file is pslibrary's, regenerated by Quantum ESPRESSO 7.5's atomic code with an added f projector that was set by agreement with VASP.", "Holding 4f in the core leaves false steps in formation energy. Beyond La's own error against measurement, our sesquioxides in plain r²SCAN are bound too weakly by 0.4 eV for each Pr, 0.25 for Nd and 0.1 for Sm, and too strongly by up to 0.1 for Tb to Er and 0.2 for Tm. Gd's and Lu's, with 4f in the valence, are 0.15 and 0.2 too weak on that scale. The steps are smaller in alloys. The energy above competing phases mostly cancels these steps. A frozen 4f shell overstates the lanthanides' contraction. In our r²SCAN tests against measured cells, insulators' volumes were typically 2% too large with Pr or Nd and 1 to 2% too small with Dy to Tm, against 0.5% too large with Y, La or Lu.", "The dispersion term of r²SCAN+D4 can change abruptly with an atom's number of neighbours. As we scaled measured crystals' cells, this put steps of up to 39 meV per atom in the energies of some with Fe. We didn't check this crystal or its elements' references for such a step. One could make its cell and energy wrong."], "structure": {"cell": {"a": 12.347}, "sites": [["Tb", "24c", 0.125, 0, 0.25], ["Fe", "16a", 0, 0, 0], ["Fe", "24d", 0.375, 0, 0.25], ["O", "96h", 0.0277, 0.0566, 0.6502]], "relaxed_in": "r²SCAN+D4", "starting_structure": "a measured one from the Crystallography Open Database", "before_relaxation": {"space_group": "Ia-3d", "cell": {"a": 12.435}, "sites": [["Tb", "24c", 0.125, 0, 0.25], ["Fe", "16a", 0, 0, 0], ["Fe", "24d", 0.375, 0, 0.25], ["O", "96h", 0.0271, 0.0562, 0.6495]]}}, "values": {"volume_Å3_per_atom": 11.76, "density_g_per_cm3": 6.69, "band_gap_eV": 1.47, "least_direct_gap_eV": 1.61, "magnetic_order_without_4f_moments": "ferrimagnetic", "net_spin_moment_without_4f_moments_μB_per_formula_unit": 5.0, "largest_atomic_spin_moment_without_4f_moments_μB": 3.83}, "measured": ["Measured at an unlisted temperature: a = 12.435 Å (Izvestiya Akademii Nauk SSSR, Neorganicheskie Materialy 9, 809, 1973; COD 1525935). The relaxed volume is 2.1% smaller. In the measured cell, the relaxed fractional coordinates put every atom within 0.02 Å of its measured place."], "notes_on_the_results": {"notes": ["Relaxed Tb₃Fe₅O₁₂: space group Ia-3d, 80 atoms in the primitive cell, 11.76 Å³ per atom, 6.69 g/cm³", "Neighbours: Tb has 8 O (4 at 2.36 and 4 at 2.43 Å). Fe1 has 6 O at 2.01 Å [FeO₆ octahedron, angles 84 to 96°]. Fe2 has 4 O at 1.86 Å [FeO₄ tetrahedron, angles 99 to 115°]. O has 2 Fe at 1.86 and 2.01 Å (126° apart) and 2 Tb at 2.36 and 2.43 Å. The shortest Tb–Fe distance is 3.09 Å, Fe–Fe 3.45 Å and Tb–Tb 3.78 Å.", "Formation energy: −2.608 eV per atom, from hcp Tb (space group P6_3/mmc), ferromagnetic bcc Fe (space group Im-3m) and O₂ molecules.", "Magnetism: ferrimagnetic, with a net moment of 5.00 μB per formula unit (μ₀M = 0.248 T). Spins are opposed in all of the Fe1–Fe2 pairs at 3.45 Å and in none of the Fe2–Fe2 pairs at 3.78 Å. The moments within atomic spheres, whose radii are about 0.4 of each atom's shortest bond and so grow with it, are Fe1 −3.83, Fe2 3.56, O 0.08 μB. Tb's 4f moment is left out, since its 4f electrons are held in the core.", "This is the lowest state found from 79 collinear starts. On the structure relaxed from parallel spins, rougher runs with fewer k-points give the states these energies in meV per Fe, by the share of pairs that are opposed: this order (all of Fe1–Fe2 at 3.47 Å, none of Fe2–Fe2 at 3.80 Å and none of Fe1–Fe1 at 5.37 Å), −271; 5/6 of Fe1–Fe2 at 3.47 Å, 1/4 of Fe2–Fe2 at 3.80 Å and 1/4 of Fe1–Fe1 at 5.37 Å, −237; 3/4 of Fe1–Fe2 at 3.47 Å, half of Fe2–Fe2 at 3.80 Å and 5/8 of Fe1–Fe1 at 5.37 Å, −222; parallel, 0. With each relaxed and with the full k-points, this state lies 285 meV per Fe below parallel spins. The list leaves out further states, from −220 up.", "Band gap (r²SCAN+D4): 1.47 eV, from the top of the valence bands at Γ in the majority spin to the bottom of the conduction bands at Γ in the other. The least direct gap within one spin is 1.61 eV, at Γ."]}, "run_times": {"this_calculation": ["The learned potential PET-OMat, first guess at the structure, which DFT may not use (80 atoms): 15 s on 4 vCPUs (AMD EPYC).", "Our DFT code, r²SCAN+D4 single point, 83 runs: from 18 s to 4.3 min (both of those: 80 atoms, 3×3×3 k-mesh, spin-polarised, light settings) on 16 vCPUs, summing to 99 min.", "Our DFT code, r²SCAN+D4 relaxation, 2 runs (80 atoms, 3×3×3 k-mesh, spin-polarised): 30 s (4 steps) and 89 s (5 steps) on 16 vCPUs.", "Our DFT code, r²SCAN+D4 single point with band energies, 3 runs (80 atoms, 4×4×4 k-mesh, spin-polarised): from 46 s (bands at 2 k-points) to 57 s (bands at 8 k-points) on 16 vCPUs (Intel Xeon), summing to 2.6 min.", "Together these used 28 vCPU-hours."]}}